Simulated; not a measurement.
{"formula": "Li2NiRh2O6", "space_group": "C2/m", "property": "relaxed structure and formation energy", "method": {"name": "r²SCAN+U (U = 2.4 eV on Ni)", "program": "dft", "known_error": "On oxides and halides with a U in our tests, it missed measured formation enthalpies by 0.03 eV per atom and volumes by 1% on average. Its competing phases and elements may have used any of our builds. Put on one zero, their energies agreed within 0.13 meV per atom in nine of ten, but about one magnetic run in fifty ended in another state."}, "notes": ["A learned potential took the relaxation's first steps, and DFT finished it. No distortion of lower symmetry was looked for, except any that an order of spins or orbitals brings, so the crystal may be unstable against one.", "The hull is built from a list of measured and predicted phases of these elements, in the same method. Most of those were relaxed by a learned potential and then loosely by DFT, which in a few left the potential's cell as it was.", "The energies of the metals with a U, and of O₂, F₂ and Cl₂, each have a shift that is fitted to measured formation enthalpies.", "A label such as O1 counts that element's sites, in the structure's order.", "The formation energy is relative to bcc Li, Ni's fitted energy, fcc Rh and O₂'s fitted energy.", "Our list of phases has no other structure of this formula, so none was compared.", "The calculation leaves out spin–orbit coupling, which is strong on Rh, and can change or remove the moments, and with them the order and any gap.", "r²SCAN+U can choose the wrong magnetic order, or give one to a crystal that really has none."], "caution": "Some of these results are doubtful; see the notes after them.", "values": {"formation_energy_eV_per_atom": -1.358, "energy_above_hull_meV_per_atom": 60, "band_gap_eV": 0.0, "states_at_fermi_level_per_eV_per_atom": 0.29, "unenhanced_sommerfeld_coefficient_mJ_per_K2_per_mol_of_atoms": 0.69, "density_g_per_cm3": 5.67, "volume_Å3_per_atom": 9.97, "magnetic_order": "ferrimagnetic", "kind_of_order_is_decided_in_this_method": false, "net_moment_μB_per_formula_unit": 0.0, "dimensions_of_bonding": 3, "is_polar": false, "nearest_neighbours_Å": {"Ni–O": 1.94, "Rh–O": 1.97, "Li–O": 2.13}, "neighbours": {"Li": "6 O (2 at 2.13, 2 at 2.14 and 2 at 2.15 Å) [LiO₆ octahedron, angles 84 to 99°]", "Ni": "6 O (2 at 1.94 and 4 at 2.06 Å) [NiO₆ octahedron, angles 82 to 98°]", "Rh": "6 O (2 at 1.97, 2 at 2.03 and 2 at 2.04 Å) [RhO₆ octahedron, angles 82 to 101°]", "O1": "1 Ni at 1.94 Å, 2 Rh at 2.03 Å and 2 Li at 2.13 Å", "O2": "2 Rh at 1.97 and 2.04 Å, 1 Ni at 2.06 Å and 2 Li at 2.14 and 2.15 Å"}, "shortest_distances_of_other_pairs_Å": {"Rh–Rh": 2.85, "Li–Ni": 2.93, "Li–Li": 2.95, "Ni–Rh": 2.96, "Li–Rh": 2.96}, "lowest_mixture_of_other_formulas": [{"formula": "Li2RhO3", "space_group": "C2/m", "share_of_atoms": 0.545, "formation_energy_eV_per_atom": -1.66, "structure_is_from": "the Materials Project"}, {"formula": "RhO2", "space_group": "P4_2/mnm", "share_of_atoms": 0.273, "formation_energy_eV_per_atom": -1.055, "structure_is_from": "the Materials Project"}, {"formula": "NiO", "space_group": "Fm-3m", "share_of_atoms": 0.182, "formation_energy_eV_per_atom": -1.234, "structure_is_from": "the Materials Project"}], "energy_above_that_mixture_meV_per_atom": 60}, "structure": {"cell": {"a": 5.179, "b": 8.845, "c": 5.07, "beta": 109.11}, "sites": [["Li", "4g", 0, 0.1666, 0], ["Ni", "2c", 0, 0, 0.5], ["Rh", "4h", 0, 0.339, 0.5], ["O", "4i", 0.2401, 0, 0.2763], ["O", "8j", 0.2321, 0.176, 0.7189]], "relaxed_in": "r²SCAN+U (U = 2.4 eV on Ni)", "before_relaxation": {"source": "a calculated one from the Alexandria database", "space_group": "C2/m", "cell": {"a": 5.262, "b": 8.939, "c": 5.183, "beta": 109.36}, "sites": [["Li", "4g", 0, 0.1674, 0], ["Ni", "2c", 0, 0, 0.5], ["Rh", "4h", 0, 0.3417, 0.5], ["O", "4i", 0.2481, 0, 0.2656], ["O", "8j", 0.2379, 0.1774, 0.7167]]}}, "notes_on_the_results": {"notes": ["The states at the Fermi level are averaged over about 0.1 eV. Its bands overlap so little that this average may be what gives it most of them, so they and the Sommerfeld coefficient are only rough.", "Another order lies about as low in the rougher runs, and the net moment is small, so the kind of order isn't decided.", "Through its 6 O, Li shares edges with 3 Li, 2 Ni and 4 Rh, and corners with 2 Ni and 4 Rh. Through its 6 O, Ni shares edges with 4 Li and 6 Rh, and corners with 4 Li. Through its 6 O, Rh shares edges with 4 Li, 3 Ni and 3 Rh, and corners with 4 Li.", "Against the structure on which the magnetic orders were first compared, the lowest one's relaxation shifts atoms by up to 0.09 Å.", "Occupations of the d shells' natural orbitals, out of 1 for each spin, with U = 2.4 eV on Ni: Ni, majority 1.00 × 3, 0.99, 0.85 and minority 1.00 × 3, 0.23, 0.17.", "The electrons with a U may settle in several states, and this is the lowest that a search found in this cell.", "It has no gap, as the valence and conduction bands overlap, by at least 0.17 eV.", "The crystal comes out as a metal with its U, which suits insulators: a U favours moments, and an order of charges or orbitals that would open a gap can be missed."]}, "run_times": {"relaxation_and_ground_state": ["The learned potential PET-OMat, first guess at the structure, which DFT may not use (11 atoms): 9 s on 4 vCPUs (AMD EPYC).", "r²SCAN+U single point, 10 runs (11 atoms): from 9 s (60 k-points, spin-polarised, light settings) to 58 s (180 k-points, spin-polarised, light settings) on 4 vCPUs (Intel Xeon), summing to 3.5 min.", "r²SCAN+U single point, 14 runs (spin-polarised): from 6 s (22 atoms, 90 k-points, light settings) to 87 s (22 atoms, 500 k-points) on 16 vCPUs, summing to 4.8 min.", "r²SCAN+U search for the lowest filling of the orbitals, 2 runs (11 atoms, 3×3×3 k-mesh, spin-polarised, light settings): 9 to 68 s each on 4 vCPUs (Intel Xeon).", "r²SCAN+U relaxation, 4 runs: from 17 s (11 atoms, 392 k-points, 8 steps) to 55 s (11 atoms, 392 k-points, spin-polarised, 9 steps) on 16 vCPUs (Intel Xeon), summing to 2.5 min.", "r²SCAN+U single point with band energies, 5 runs (11 atoms, 864 k-points, spin-polarised): from 11 s (bands at 37 k-points) to 71 s (bands at 631 k-points) on 16 vCPUs, summing to 2.4 min.", "Together these used 2.9 vCPU-hours."]}}